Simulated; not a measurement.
{"formula": "Al2SbTe4", "space_group": "P4/nnc", "property": "Mössbauer parameters", "of": {"nucleus": "121Sb"}, "method": {"name": "r²SCAN+rVV10", "program": "dft", "known_error": "In our tests its isomer shifts missed 16 measured ones by 0.5 mm/s on average, and its quadrupole couplings missed 83 measured ones of various elements, three of them Sb's, by 10% in the median."}, "notes": ["The parameters are for atoms at rest. Velocities are for the γ ray of 37.13 keV. The coupling is eQVzz, for the ground level's tabulated quadrupole moment Q of −543 mb (Stone, IAEA, INDC(NDS)-0833, 2021).", "The isomer shift is against InSb, from the density at the nucleus by a straight line that is fitted to the measured shifts of 16 sites. In our tests that line put InSb itself at +0.47 mm/s, and not at zero. How well it ranks similar crystals hasn't been tested.", "Spin–orbit coupling is left out, which can move the gradients at and beside Sb and Te. In our tests it moved some heavy elements' by next to nothing, and Bi's in Bi₂Se₃ by over half.", "The remaining notes are on the crystal's structure and ground state.", "The gap in r²SCAN+rVV10 is typically 20 to 30% too narrow, by our tests.", "With spin–orbit coupling a gap in r²SCAN+rVV10 is usually too narrow, so it needn't be nearer the real one than the gap without."], "caution": "The crystal's structure or ground state is in some doubt; see the notes after the results.", "structure": {"origin_choice": 2, "cell": {"a": 8.251, "c": 13.452}, "sites": [["Al", "4c", 0.25, 0.75, 0.75], ["Al", "4d", 0.25, 0.75, 0], ["Sb", "4e", 0.25, 0.25, 0.1367], ["Te", "16k", 0.0709, 0.5815, 0.1259]], "relaxed_in": "r²SCAN+rVV10", "starting_structure": "a guess, made by putting other elements into another crystal's structure, and relaxing or resizing it with learned potentials"}, "values": {"sites": {"Sb": {"isomer_shift_mm_per_s": -5.91, "quadrupole_coupling_mm_per_s": 10.49, "Vzz_1e21_V_per_m2": -23.9, "asymmetry": 0, "Vzz_axis": "along c (towards a neighbouring Sb)"}}}, "ground_state": {"method": "r²SCAN+rVV10", "program": "dft", "energy_above_hull_meV_per_atom": 0, "magnetic_order": "none"}, "notes_on_the_results": {"notes": ["By Löwdin's projections, Sb's valence shell holds 1.94 s and 2.78 p electrons, of which the p orbital along the axis of Vzz holds 1.06 electrons, and the two across it 0.86 each on average. These counts move charge from anions to cations, so they compare only between sites with like neighbours, and to about 0.03 electron. In our tests an imbalance of under 0.2 electron followed the gradient poorly. In a few test crystals an s electron was worth about −19 mm/s of shift, and a p electron +1.", "The remaining notes are on the crystal's structure and ground state.", "The ground state's band edges weren't searched for again with spin–orbit coupling, so its gap with that may be too wide."]}, "run_times": {"this_property": ["r²SCAN+rVV10 single point with electric field gradients (28 atoms, 75 k-points): 19 s on 16 vCPUs (AMD EPYC).", "r²SCAN+rVV10 single point (28 atoms, 75 k-points): 30 s on 16 vCPUs (AMD EPYC).", "Together these used 13 vCPU-minutes."]}}